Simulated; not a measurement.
{"material": "Pm-3m HoMg(100) on Fm-3m NdSe(100)", "family": "joints between two conductors", "design": {"substrate": "NdSe", "film": "HoMg", "fit": 1}, "method": "One abrupt interface between two stoichiometric slabs in vacuum, at 0 K, with the film strained to the substrate. Indices are on the axes of each space group's standard setting. Each crystal was relaxed beforehand in r²SCAN+rVV10 in VASP. The learned potential PET-MAD ranked its faces and endings, and with D3 chose the arrangement, and but for magnetic metals and some other magnets set the film's thinning and inner displacements and each slab's far face, which DFT holds as they are. r²SCAN+rVV10 in our DFT code (PAW, 480 eV, dipole correction) relaxed up to 6 Å on each side of the interface, and the same atoms of each slab alone, for up to three pairs of endings. The values are those of the pair with the highest work of separation less the cost of its two cuts, which is the potential's less what the bare slabs gain in DFT.", "check_against_measurements": {"summary": "The works were compared with published values for 30 pairs. The 6 pairs of solid elements, whose values rest on estimated surface energies, were 0.27 J/m² off (root mean square), but the 24 of a metal on a carbide, nitride or boride, mostly measured as liquid drops and then raised by 28% (the median by which the solid metals' calculated surface energies exceed their liquids' measured surface tensions), were 1.3 J/m² too high on average, and their differences hardly beat predicting none (1.15 against 1.26 J/m²). The work functions of 41 faces, nearly all of elements, were 0.31 eV off, and 0.11 eV too low on average. Works between other compounds, and the distance, are unchecked. About a fifth of the library was added after this comparison: most of its magnets, ordered alloys and semimetals, every crystal of over 24 atoms, and those with Pr, Nd or a noble gas.", "properties": {"work of separation": {"bar": "missed, with an error in a change of 1.18 J/m², against a bar of 0.45 and 1.44 for predicting no change", "least_change_taken_as_resolved": "1.45 J/m²"}, "contact potential": {"bar": "missed, with an error in a change of 0.41 eV, against a bar of 0.30 and 0.82 for predicting no change", "least_change_taken_as_resolved": "0.45 eV"}}}, "warnings": ["The 4f electrons of Nd and Ho are held in the core, as for a trivalent atom, by pslibrary's PAW files with an added f projector that was set by agreement with VASP.", "Nothing tests how far the two crystals would react in time, or whether this interface could be grown. Other faces, endings or oxygen contents can give very different values."], "caution": "Some of these results are doubtful; see the notes after them.", "substrate": {"formula": "NdSe", "space_group": "Fm-3m", "lattice_lengths_A": [5.956, 5.956, 5.956], "face": "(100)", "cells_in_the_ending": 1, "outer_planes_before_relaxing": "NdSe, NdSe at 3.0 Å", "on_the_relaxed_bare_face": "each element's outermost atom lies at a depth of 0.0 Å for Se and 0.4 Å for Nd", "bare_work_function_eV": 2.63}, "film": {"formula": "HoMg", "space_group": "Pm-3m", "lattice_lengths_A": [3.764, 3.764, 3.764], "face": "(100)", "cells_in_the_ending": 1, "outer_planes_before_relaxing": "Ho, Mg at 1.9 Å", "on_the_relaxed_bare_face": "each element's outermost atom lies at a depth of 0.0 Å for Ho and 1.8 Å for Mg", "note": "The lattice lengths are the unstrained crystal's, and the bare levels the strained film's.", "bare_work_function_eV": 3.03}, "fit": "5 cells of HoMg(100) on 4 of NdSe(100), with [02-1] along [011], in 71.0 Å² and 72 atoms; the film is strained by +0.1% and +0.1% in the plane and +0.0% along its normal", "values": {"work_of_separation_J_per_m2": 1.31, "shortest_distance_across_A": 2.78, "contact_potential_eV": 0.4}, "standard_errors": {}, "definitions": {"work_of_separation_J_per_m2": "The energy to part the interface into two relaxed slabs, with the film still strained.", "shortest_distance_across_A": "The shortest distance between an atom of the substrate and one of the film.", "contact_potential_eV": "The film's work function less the substrate's, on the bare faces that join."}, "search": ["the learned potential PET-MAD, with D3's dispersion, relaxed 32 placings of 2 pairs of endings, and has a work of separation of 1.21 J/m² for this one", "NdSe ends, before relaxing and in one cell of its face, in NdSe, NdSe at 3.0 Å", "HoMg ends, before relaxing and in one cell of its face, in Ho, Mg at 1.9 Å", "the potential has no spin, and was given La in place of Nd and Y in place of Ho"], "other_endings": ["in the same DFT with HoMg ending in Mg, Ho at 1.9 Å, which ranks 0.52 J/m² behind: contact potential +0.96 eV and work of separation 0.82 J/m², with a bare work function of 3.59 eV for HoMg and Mg–Se nearest across (its joined cell's furthest atom, of Mg, moved 0.42 Å)"], "bonding": "shortest distance across 2.78 Å (Ho–Se, the film's atom first); contacts within 1.17 times their covalent radii and 0.7 Å of both atoms' shortest: Ho–Se 12.7 per nm² at 2.78–3.16 Å, Ho–Nd 5.6 per nm² at 3.38 Å", "structure": {"cell_A": [[8.423, 0.0, 0.0], [0.0, 8.423, 0.0], [0.0, 0.0, 40.32]], "symbols": "Nd Se Nd Se Nd Se Nd Se Nd Se Nd Se Nd Se Nd Se Nd Se Nd Se Nd Se Nd Se Nd Se Nd Se Nd Se Nd Se Mg Ho Mg Ho Mg Ho Mg Ho Mg Ho Mg Ho Mg Ho Mg Ho Mg Ho Mg Ho Mg Ho Mg Ho Mg Ho Mg Ho Mg Ho Mg Ho Mg Ho Mg Ho Mg Ho Mg Ho", "substrate_atoms": 32, "positions_from_the_learned_potential_A": [[2.1, 2.11, 7.73], [8.42, 0.01, 7.41], [8.42, 0.0, 10.61], [2.11, 2.11, 10.65], [2.11, 2.11, 13.72], [0.01, 0.0, 13.64], [8.38, 8.37, 16.61], [2.12, 2.1, 17.04], [2.1, 6.32, 7.73], [8.42, 4.22, 7.41], [8.42, 4.21, 10.61], [2.11, 6.32, 10.65], [2.11, 6.32, 13.61], [0.01, 4.21, 13.64], [0.06, 4.15, 16.61], [2.12, 6.32, 16.58], [6.32, 2.11, 7.73], [4.21, 0.01, 7.41], [4.21, 0.0, 10.61], [6.32, 2.11, 10.65], [6.32, 2.1, 13.63], [4.22, 8.42, 13.64], [4.18, 0.05, 16.61], [6.34, 2.1, 17.81], [6.32, 6.32, 7.73], [4.21, 4.22, 7.41], [4.21, 4.21, 10.61], [6.32, 6.32, 10.65], [6.33, 6.32, 13.73], [4.22, 4.21, 13.64], [4.28, 4.25, 16.61], [6.33, 6.31, 17.04], [1.27, 3.78, 32.91], [2.11, 6.31, 30.94], [1.27, 3.79, 29.01], [2.11, 6.31, 27.12], [1.27, 3.79, 25.24], [2.11, 6.31, 23.38], [1.25, 3.92, 21.38], [2.11, 6.31, 19.38], [2.96, 0.41, 32.91], [3.8, 2.94, 30.94], [2.96, 0.42, 29.01], [3.8, 2.94, 27.12], [2.96, 0.42, 25.24], [3.76, 2.91, 23.31], [2.97, 0.28, 21.37], [3.79, 2.71, 19.57], [6.33, 2.1, 32.91], [7.17, 4.63, 30.94], [6.33, 2.1, 29.01], [7.17, 4.63, 27.12], [6.32, 2.1, 25.24], [7.14, 4.67, 23.31], [6.33, 2.11, 21.59], [6.94, 4.64, 19.56], [8.01, 7.15, 32.91], [0.43, 1.26, 30.94], [8.01, 7.15, 29.01], [0.43, 1.26, 27.12], [8.01, 7.16, 25.24], [0.46, 1.28, 23.31], [8.14, 7.18, 21.38], [0.43, 1.49, 19.56], [4.64, 5.47, 32.91], [5.48, 8.0, 30.94], [4.64, 5.47, 29.01], [5.48, 8.0, 27.12], [4.64, 5.47, 25.24], [5.51, 7.96, 23.31], [4.51, 5.45, 21.37], [5.71, 8.0, 19.57]], "relaxed_positions_A": [[2.1, 2.11, 7.73], [8.42, 0.01, 7.41], [8.42, 0.0, 10.61], [2.11, 2.11, 10.65], [2.11, 2.11, 13.71], [0.01, -0.0, 13.54], [8.34, 8.39, 16.44], [2.11, 2.1, 16.79], [2.1, 6.32, 7.73], [8.42, 4.22, 7.41], [8.42, 4.21, 10.61], [2.11, 6.32, 10.65], [2.11, 6.32, 13.54], [0.0, 4.22, 13.54], [0.03, 4.13, 16.44], [2.11, 6.32, 16.47], [6.32, 2.11, 7.73], [4.21, 0.01, 7.41], [4.21, 0.0, 10.61], [6.32, 2.11, 10.65], [6.32, 2.11, 13.55], [4.21, 8.42, 13.54], [4.19, 0.08, 16.44], [6.32, 2.1, 17.82], [6.32, 6.32, 7.73], [4.21, 4.22, 7.41], [4.21, 4.21, 10.61], [6.32, 6.32, 10.65], [6.32, 6.32, 13.71], [4.21, 4.21, 13.54], [4.3, 4.24, 16.44], [6.32, 6.32, 16.79], [1.27, 3.79, 32.53], [2.11, 6.31, 30.56], [1.27, 3.79, 28.63], [2.11, 6.32, 26.74], [1.27, 3.79, 24.86], [2.11, 6.32, 23.1], [1.23, 3.92, 21.18], [2.11, 6.32, 19.25], [2.96, 0.42, 32.53], [3.8, 2.94, 30.56], [2.96, 0.42, 28.63], [3.8, 2.95, 26.74], [2.95, 0.42, 24.86], [3.76, 2.92, 23.01], [2.99, 0.29, 21.18], [3.76, 2.72, 19.42], [6.33, 2.1, 32.53], [7.17, 4.63, 30.56], [6.32, 2.1, 28.63], [7.16, 4.63, 26.74], [6.32, 2.1, 24.86], [7.14, 4.67, 23.01], [6.32, 2.1, 21.34], [6.94, 4.67, 19.41], [8.01, 7.16, 32.53], [0.43, 1.26, 30.56], [8.01, 7.16, 28.63], [0.43, 1.26, 26.74], [8.01, 7.16, 24.86], [0.46, 1.29, 23.01], [8.14, 7.19, 21.18], [0.46, 1.49, 19.42], [4.64, 5.47, 32.53], [5.48, 8.0, 30.56], [4.64, 5.47, 28.63], [5.48, 8.0, 26.74], [4.64, 5.47, 24.86], [5.51, 7.96, 23.01], [4.51, 5.44, 21.18], [5.7, 7.96, 19.42]], "largest_force_eV_per_A": 0.029}, "notes_on_the_results": {"known_limit": "Where our DFT code holds a lanthanide's 4f shell in the core, it uses pslibrary's PAW files with an added f projector. That projector was set by agreement with VASP, so a repeat in VASP isn't wholly independent. "}, "run_times": ["structure search with the learned potential PET-MAD and D3 (72 atoms): 129 s on 16 vCPUs (AMD EPYC).", "r²SCAN+rVV10 relaxation of a slab in our DFT code, 5 runs (32 to 72 atoms): 23 to 235 s each on 16 vCPUs (AMD EPYC, Intel Xeon).", "r²SCAN+rVV10 single point of a slab in our DFT code, 5 runs (32 to 72 atoms): 16 to 335 s each on 16 vCPUs (AMD EPYC, Intel Xeon)."]}